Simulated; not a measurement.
{"formula": "SrYRu2Si2", "space_group": "P4mm", "property": "Bader charges", "method": {"name": "r²SCAN, with Bader's analysis of the density", "program": "our DFT code", "known_error": "In our tests on over 100 crystals, our DFT code's and VASP's mean charges of an element differed by 0.01 e in the median, and by about 0.3 e at most, in perchlorates, where our DFT code's match a calculation with all the electrons."}, "notes": ["A Bader charge is not an oxidation state: in a salt it's usually smaller, and in an alloy it also counts how the atoms share the space.", "Our own script averages the atoms' charges, and gives any maximum of the density on a bond between two like atoms of a non-metal or metalloid to those atoms.", "Electrons between the atoms, as in an electride, count as an atom's unless the density has a maximum there."], "values": {"mean_charges_e": {"Sr": 1.3, "Y": 1.52, "Ru": -1.06, "Si": -0.35}, "mean_basin_volumes_Å3": {"Sr": 21.2, "Y": 20.4, "Ru": 19.8, "Si": 23.8}}, "structure": {"cell": {"a": 4.228, "c": 7.215}, "sites": [["Sr", "1a", 0, 0, 0], ["Y", "1b", 0.5, 0.5, 0.3808], ["Ru", "2c", 0.5, 0, 0.6563], ["Si", "1a", 0, 0, 0.4972], ["Si", "1b", 0.5, 0.5, 0.8171]], "relaxed_in": "r²SCAN", "starting_structure": "a calculated one from the Open Quantum Materials Database"}, "ground_state": {"method": "r²SCAN", "program": "our DFT code", "energy_above_hull_meV_per_atom": 87, "magnetic_order": "none"}, "run_times": {"this_property": ["Our DFT code, r²SCAN single point with Bader charges (6 atoms, 720 k-points): 33 s on 4 vCPUs (Intel Xeon)."]}}